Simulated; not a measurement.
{"formula": "Ni5RhSe8", "space_group": "F-43m", "property": "magnetocrystalline anisotropy and orbital moments", "method": {"name": "r²SCAN with spin–orbit coupling, by second variation with a local stand-in for r²SCAN's exchange–correlation kernel in the spins' response", "program": "dft", "known_error": "We haven't tested its orbital moments against measurements."}, "notes": ["Orbital moments are means over a site's atoms, within atomic spheres, in second variation, and positive where parallel to the atom's spin.", "The finest k-mesh has 216 points, with 141 empty bands and a smearing of 0.1 eV."], "caution": "The crystal's structure or ground state is in some doubt; see the notes after the results.", "structure": {"cell": {"a": 10.002}, "sites": [["Ni", "4a", 0, 0, 0], ["Ni", "16e", 0.6255, 0.6255, 0.6255], ["Rh", "4c", 0.25, 0.25, 0.25], ["Se", "16e", 0.3863, 0.3863, 0.3863], ["Se", "16e", 0.8667, 0.8667, 0.8667]], "relaxed_in": "r²SCAN", "starting_structure": "a calculated one from the Alexandria database"}, "values": {"anisotropy_constant_MJ_per_m3": null, "orbital_moments_μB": {"spins along a": {"Ni1": 0.023, "Ni2": 0.015, "Rh": 0.02}}}, "ground_state": {"method": "r²SCAN", "program": "dft", "energy_above_hull_meV_per_atom": 36, "magnetic_order": "ferrimagnetic", "kind_of_order_is_decided_in_this_method": false}, "notes_on_the_results": {"notes": ["In the calculated order, spins are parallel out to 3.55 Å, and opposed in all of the Ni1–Ni2 pairs at 4.14 Å and in all of the Ni2–Rh pairs at 4.15 Å. An element's sites are numbered as they come in the structure. The real crystal's pattern can be another.", "Spin–orbit coupling is added to the collinear state by second variation. In r²SCAN the spin moments within atomic spheres are Ni1 −0.26, Ni2 0.25, Rh −0.20 μB.", "The crystal and its order are cubic, so to second order in the coupling no direction is favoured. The fourth-order constant that is left isn't calculated. In a metal it is usually some hundredths of a MJ/m³, but can be much more where an atom has a large orbital moment.", "The remaining notes are on the crystal's structure and ground state.", "The magnetic order is undecided, since the lowest states are too close to rank with confidence. DFT often gives a metal weak moments that the real one lacks, so this one's may not be real."]}, "run_times": {"this_property": ["r²SCAN single point with force-theorem magnetic anisotropy (14 atoms, 6×6×6 k-mesh, spin-polarised): 65 s on 16 vCPUs (AMD EPYC)."]}}